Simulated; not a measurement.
{"formula": "SrSb2Te4", "space_group": "Cmcm", "property": "orbital make-up of the electronic states", "method": {"name": "r²SCAN+rVV10, with Löwdin's projections of the states", "program": "our DFT code", "known_error": "In our tests on 61 crystals, our DFT code and VASP agreed within 0.05 eV on a centre and 1 point on a share nine times in ten, but another choice of orbitals often changes a share by 10 to 60% of itself, and typically moves a centre by 0.1 eV, or by 0.3 for an early metal's d and 0.7 for a metal's p."}, "notes": ["Our DFT code projects the states on free atoms' orbitals, made orthogonal by Löwdin's method, and our own script averages over energy, so counts and shares are approximate.", "A shell's centre is the mean energy of the middle 80% of its filled states, over all its element's atoms, and its marks are the means around their 10% and 90% points. Its count includes its share of the bonds, so a formally empty shell has one too.", "Energies are from the valence-band top, and states are counted down to −17 eV. A shell may have gaps between its marks, so its centre is a mean and needn't be a level. Weight in a distant band can pull a mark far out, and the centre too.", "The shares of the highest filled and the lowest empty state are means over any states that are degenerate with them. Those within 0.3 eV can differ, since a flatter band nearby can outweigh that state.", "The rest of the states lies in shells that aren't named, such as most elements' outer s, or in no orbital, as between the atoms. Most metals' empty p shells aren't projected on, so their neighbours' counts and shares take in part of that weight.", "The empty d shell of Sr is projected on for the shares, and not for the counts.", "The d shell of Sr is wide enough to take in part of the neighbours' states, so its weight in the filled states can be too high.", "These states are calculated without spin–orbit coupling, which would split Sb 5p and Te 5p, and could mix or swap the make-up of the band edges.", "The remaining notes are on the crystal's structure and ground state.", "Without spin–orbit coupling, a narrow gap in r²SCAN+rVV10 of a compound of Sb, Te, Hg or Tl can be too wide as well as too narrow.", "With spin–orbit coupling a gap in r²SCAN+rVV10 is usually too narrow, so it needn't be nearer the real one than the gap without."], "structure": {"cell": {"a": 4.39, "b": 14.33, "c": 15.15}, "sites": [["Sr", "4c", 0, 0.1103, 0.25], ["Sb", "8f", 0, 0.3655, 0.0685], ["Te", "4a", 0, 0, 0], ["Te", "4c", 0, 0.4453, 0.25], ["Te", "8f", 0, 0.2728, 0.615]], "relaxed_in": "r²SCAN+rVV10", "starting_structure": "a calculated one from the Alexandria database"}, "values": {"filled_shells": {"Sb 5s": {"electrons_per_atom": 1.9, "centre_eV": -8.9, "lower_mark_eV": -12.3, "upper_mark_eV": -1.7}, "Sb 5p": {"electrons_per_atom": 2.7, "centre_eV": null, "lower_mark_eV": null, "upper_mark_eV": -2.1}, "Te 5s": {"electrons_per_atom": 1.8, "centre_eV": -10.87, "lower_mark_eV": -12.2, "upper_mark_eV": -7.5}, "Te 5p": {"electrons_per_atom": 4.6, "centre_eV": -2.25, "lower_mark_eV": -5.0, "upper_mark_eV": -0.7}}, "shares_within_0.3_eV_of_the_valence_band_top_percent": {"Te 5p": 75, "Sb 5s": 16, "Sb 5p": 3, "Sr 4d": 3, "Te 5s": 1, "the rest": 2}, "shares_within_0.3_eV_of_the_conduction_band_bottom_percent": {"Sb 5p": 57, "Te 5p": 28, "Te 5s": 6, "Sr 4d": 3, "Sb 5s": 1, "the rest": 4}, "shares_of_the_highest_filled_state_percent": {"Te 5p": 79, "Sb 5s": 18, "Sb 5p": 1, "the rest": 2}, "shares_of_the_lowest_empty_state_percent": {"Sb 5p": 60, "Te 5p": 15, "Te 5s": 12, "Sr 4d": 5, "Sb 5s": 2, "the rest": 5}}, "ground_state": {"method": "r²SCAN+rVV10", "program": "our DFT code", "energy_above_hull_meV_per_atom": 84, "magnetic_order": "none"}, "notes_on_the_results": {"notes": ["Part of Sb 5p lies far down, among the s bands, which pull its lower mark down to −9.6 eV, and can pull its centre too, which comes out at −4.08 eV, so neither is given as a value."]}, "run_times": {"this_property": ["Our DFT code, r²SCAN+rVV10 single point with density of states, 2 runs (14 atoms, 147 k-points, 676-point k-mesh for the density of states): 68 to 70 s each on 16 vCPUs (AMD EPYC).", "Of these, the runs added for the analysis of the shells (methods run: r²SCAN+rVV10) used 18 vCPU-minutes.", "Of these, the runs added for the analysis of the band edges (methods run: r²SCAN+rVV10) used 19 vCPU-minutes.", "A calculation may also rest on runs that weren't added for it."]}}